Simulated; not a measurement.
{"material": "amorphous Si₇₂H₂₈ at 2.238 g/cm³", "family": "covalent amorphous films", "design": {"base": "Si", "second": "H", "second_percent": 28, "third": null, "third_percent": 0, "fourth": null, "fourth_percent": 0, "packing": 102}, "nominal_atomic_percent": {"H": 28.0, "Si": 72.0}, "method": "One cell of this glass, which learned potentials quenched from the melt and DFT then relaxed. One cell's values scatter about the glass's. Springs hindered gas molecules from forming while it was hot, and where there is Si they also hinder any O from bonding to C or H. The density is an input. So fast a quench leaves far more dangling bonds than a real film has, and the composition may really crystallise or unmix. VASP then calculated the cells in r²SCAN+rVV10 at one k-point, without spin. A cell counts as relaxed if no force is over 0.15 eV/Å. A learned potential proposes how the ions follow a strain or a field, and directions in which it slides are pinned. That can leave one cell's modulus a fifth too high. The moduli are Voigt's averages, an upper bound. Neighbours are counted within 0.4 Å of the sum of their covalent radii but not across four-membered rings, and their means are over the atoms other than hydrogen. The mean bond length averages each kind of bond's median, and leaves out bonds to hydrogen. The formation energy is from the elements' crystals and molecules, whose runs had their own cutoff and k-meshes, with no correction. The electrons' responses are plain r²SCAN's. The spectrum is of independent electrons on a finer mesh, with the empty bands raised by HSE06's shift. The index is at 633 nm, from ε∞ in a finite field, with that spectrum's dispersion. A defect's absorption can pull a cell's index below √ε∞.", "check_against_measurements": {"summary": "Against measurements on deposited films, at their measured densities, this method's mean error, and its root-mean-square error in a change, were: Young's modulus 15% high and 31% (9 cases, and 4 with no value); index 31% high and 76% (10 cases, and 7 with no value); dielectric constant κ 4% low and 23% (13 cases, and 1 with no value). Over amorphous materials of all sorts, they were 1% high and 2% for 50 bond lengths, and 1% high and 13% for 53 coordination numbers. The index did no better than predicting no change. No formation energy or thermal conductivity was compared.", "properties": {"Young's modulus": {"bar": "missed, with an error in a change of 31%, against a bar of 22% and 143% for predicting no change", "least_change_taken_as_resolved": "37%"}, "dielectric constant κ": {"bar": "missed, with an error in a change of 23%, against a bar of 15% and 40% for predicting no change", "least_change_taken_as_resolved": "27%"}, "mean bond length": {"bar": "missed, with an error in a change of 2.7% among films, against a bar of 2% and 22% for predicting no change", "least_change_taken_as_resolved": "4%"}, "mean coordination number": {"bar": "missed, with an error in a change of 13% (15% among films), against a bar of 10% and 69% for predicting no change", "least_change_taken_as_resolved": "17%"}}, "failed": {"refractive index": "an error in a change of 76%, against a bar of 3.5% and 18% for predicting no change"}}, "atoms_in_the_cell": {"H": 34, "Si": 87}, "density_g_per_cm3": 2.238, "youngs_modulus_gpa": 88.483, "mean_coordination": 4.011, "mean_bond_length_angstrom": 2.319, "formation_energy_ev_per_atom": 0.235, "pressure_gpa": 5.503, "bulk_modulus_gpa": 71.089, "shear_modulus_gpa": 34.228, "failures": [], "structure_from_the_learned_potential": {"cubic_cell_side_angstrom": 12.25, "positions_angstrom": {"H": [[6.712, 5.469, 10.999], [6.087, 11.705, 8.186], [12.139, 8.496, 1.411], [6.748, 5.87, 6.705], [4.905, 4.834, 9.848], [6.528, 7.41, 11.135], [8.815, 4.683, 7.822], [6.715, 2.091, 7.205], [2.731, 4.657, 6.172], [4.449, 8.844, 4.171], [1.701, 8.264, 4.338], [6.826, 3.654, 9.227], [0.225, 7.96, 10.481], [2.179, 3.031, 7.879], [0.581, 4.569, 5.59], [8.658, 2.722, 5.723], [4.668, 2.7, 8.687], [10.229, 8.353, 3.661], [3.01, 4.383, 8.822], [12.12, 7.555, 5.642], [10.066, 8.969, 0.525], [11.314, 5.286, 2.203], [8.637, 7.191, 6.774], [5.066, 1.284, 7.005], [6.04, 6.506, 9.172], [9.306, 6.067, 9.668], [10.497, 6.596, 5.186], [7.938, 7.942, 9.542], [9.159, 4.814, 5.946], [5.383, 2.902, 10.828], [11.513, 10.501, 3.517], [12.07, 5.948, 6.849], [3.894, 12.171, 8.84], [11.595, 1.044, 4.425]], "Si": [[9.141, 3.695, 10.91], [5.441, 3.954, 8.792], [7.844, 6.34, 3.51], [5.815, 3.636, 4.836], [1.935, 2.833, 3.463], [7.89, 1.619, 7.982], [12.116, 1.758, 6.623], [1.792, 0.406, 9.519], [11.419, 10.628, 8.556], [3.823, 4.294, 0.725], [2.447, 4.835, 2.501], [12.129, 10.672, 4.859], [10.0, 7.566, 0.054], [5.608, 9.247, 3.306], [5.569, 4.963, 6.723], [1.732, 0.825, 2.328], [10.621, 0.843, 3.326], [7.258, 8.298, 4.563], [5.838, 5.263, 3.246], [11.89, 0.819, 1.396], [8.963, 11.12, 1.331], [11.044, 11.889, 6.575], [1.37, 10.448, 9.068], [2.003, 1.608, 7.523], [7.542, 0.113, 4.748], [4.032, 2.298, 4.253], [9.399, 9.19, 4.576], [1.85, 11.455, 3.979], [10.851, 4.14, 3.359], [0.025, 4.701, 9.531], [3.788, 11.387, 5.209], [3.821, 1.142, 6.222], [11.354, 2.858, 8.49], [5.134, 10.38, 12.229], [8.471, 1.149, 1.126], [3.734, 6.276, 3.801], [9.057, 1.429, 11.196], [6.234, 1.679, 1.094], [2.208, 4.374, 10.072], [0.076, 2.499, 12.131], [6.872, 7.896, 0.242], [4.246, 9.76, 6.684], [9.241, 2.597, 2.785], [9.483, 7.498, 10.03], [3.521, 5.924, 6.2], [11.088, 11.19, 0.331], [3.265, 7.801, 10.164], [9.186, 11.273, 3.598], [9.614, 5.5, 4.724], [3.415, 11.822, 1.031], [8.009, 10.09, 7.723], [2.478, 7.044, 8.053], [9.144, 3.462, 8.602], [11.942, 1.318, 10.145], [1.322, 8.918, 10.846], [5.441, 1.452, 11.169], [2.243, 10.101, 2.149], [4.785, 11.047, 8.475], [5.638, 11.448, 3.902], [7.251, 0.667, 9.978], [8.69, 12.071, 6.734], [2.145, 9.143, 7.282], [0.199, 6.526, 8.162], [4.755, 0.776, 2.554], [7.769, 2.412, 4.566], [8.201, 10.81, 10.006], [11.625, 6.144, 0.764], [0.184, 3.319, 4.883], [0.803, 8.681, 5.454], [6.334, 8.718, 6.732], [2.939, 7.85, 2.216], [10.432, 11.725, 10.412], [10.973, 8.332, 8.453], [7.457, 10.116, 12.129], [2.372, 2.854, 11.819], [4.962, 9.405, 10.095], [11.225, 4.431, 11.565], [0.522, 9.636, 0.702], [8.351, 6.489, 1.225], [7.494, 4.83, 12.083], [1.637, 6.369, 0.945], [3.144, 5.928, 11.479], [3.223, 0.808, 11.3], [6.386, 7.934, 8.935], [4.925, 8.471, 1.242], [5.991, 3.941, 1.319], [9.42, 8.469, 6.811]]}}, "structure_relaxed_by_dft": {"cubic_cell_side_angstrom": 12.25, "positions_angstrom": {"H": [[6.823, 5.487, 10.937], [6.12, 11.688, 8.199], [12.165, 8.497, 1.355], [6.734, 5.888, 6.687], [4.917, 4.841, 9.875], [6.384, 7.362, 11.164], [8.828, 4.715, 7.819], [6.724, 2.133, 7.176], [2.723, 4.643, 6.179], [4.448, 8.832, 4.24], [1.654, 8.202, 4.348], [6.842, 3.634, 9.25], [0.189, 8.049, 10.471], [2.166, 3.091, 7.898], [0.559, 4.544, 5.617], [8.686, 2.731, 5.695], [4.645, 2.702, 8.686], [10.24, 8.356, 3.585], [3.022, 4.441, 8.826], [12.097, 7.589, 5.749], [10.06, 9.007, 0.548], [11.431, 4.986, 2.329], [8.651, 7.169, 6.731], [5.117, 1.289, 7.014], [6.07, 6.516, 9.193], [9.244, 6.104, 9.705], [10.589, 6.582, 5.056], [7.908, 7.978, 9.505], [9.222, 4.845, 5.963], [5.414, 2.84, 10.833], [11.516, 10.57, 3.475], [12.003, 5.903, 6.862], [3.905, 12.166, 8.753], [11.356, 1.086, 4.47]], "Si": [[9.159, 3.682, 10.915], [5.451, 3.938, 8.826], [7.87, 6.313, 3.5], [5.811, 3.654, 4.841], [1.949, 2.84, 3.482], [7.883, 1.646, 7.973], [12.158, 1.721, 6.666], [1.803, 0.432, 9.536], [11.456, 10.61, 8.545], [3.818, 4.285, 0.699], [2.488, 4.82, 2.512], [12.099, 10.686, 4.847], [9.993, 7.605, 0.07], [5.593, 9.253, 3.347], [5.576, 4.951, 6.749], [1.665, 0.832, 2.378], [10.472, 0.883, 3.288], [7.284, 8.29, 4.543], [5.853, 5.255, 3.219], [11.836, 0.833, 1.426], [8.947, 11.045, 1.305], [11.048, 11.888, 6.583], [1.411, 10.472, 9.042], [2.048, 1.653, 7.564], [7.514, 0.128, 4.764], [4.047, 2.295, 4.251], [9.437, 9.178, 4.542], [1.84, 11.461, 4.022], [10.854, 3.998, 3.402], [0.027, 4.695, 9.549], [3.783, 11.421, 5.237], [3.853, 1.176, 6.25], [11.355, 2.85, 8.508], [5.166, 10.475, 12.212], [8.487, 1.098, 1.099], [3.759, 6.288, 3.818], [9.058, 1.414, 11.172], [6.254, 1.661, 1.072], [2.21, 4.395, 10.07], [0.083, 2.507, 12.162], [6.813, 7.852, 0.248], [4.282, 9.739, 6.636], [9.107, 2.673, 2.694], [9.479, 7.537, 10.05], [3.526, 5.91, 6.217], [11.101, 11.173, 0.342], [3.263, 7.807, 10.146], [9.108, 11.25, 3.573], [9.663, 5.473, 4.702], [3.342, 11.927, 1.111], [8.017, 10.082, 7.676], [2.458, 7.051, 8.036], [9.143, 3.487, 8.6], [11.941, 1.319, 10.175], [1.334, 8.956, 10.818], [5.467, 1.378, 11.16], [2.284, 10.122, 2.181], [4.801, 11.028, 8.445], [5.621, 11.455, 3.914], [7.265, 0.627, 9.943], [8.692, 12.091, 6.731], [2.172, 9.164, 7.255], [0.178, 6.502, 8.157], [4.79, 0.794, 2.557], [7.76, 2.424, 4.557], [8.242, 10.773, 9.964], [11.572, 6.173, 0.808], [0.22, 3.259, 4.929], [0.779, 8.696, 5.454], [6.358, 8.707, 6.713], [2.946, 7.857, 2.229], [10.455, 11.678, 10.409], [10.974, 8.316, 8.432], [7.453, 10.055, 12.06], [2.381, 2.843, 11.786], [4.955, 9.428, 10.101], [11.226, 4.441, 11.597], [0.575, 9.659, 0.704], [8.372, 6.482, 1.214], [7.524, 4.834, 12.07], [1.602, 6.356, 1.009], [3.08, 5.966, 11.509], [3.246, 0.784, 11.313], [6.368, 7.953, 8.932], [4.917, 8.559, 1.262], [6.001, 3.94, 1.275], [9.438, 8.451, 6.767]]}}, "run_times": ["melt and quenches on learned NEPs in LAMMPS, and an anneal on PET-MAD-S 1.6, 6 runs (121 to 122 atoms): 10,689 to 10,992 s each on 4 vCPUs (AMD EPYC).", "r²SCAN+rVV10 relaxation in VASP, 6 runs (121 to 122 atoms): 195 to 485 s each on 16 vCPUs (AMD EPYC).", "r²SCAN response to a field in VASP, 4 runs (121 to 122 atoms): 528 to 1,389 s each on 16 vCPUs (AMD EPYC, Intel Xeon).", "r²SCAN+rVV10 force constants in VASP, 4 runs (121 to 122 atoms): 376 to 593 s each on 16 vCPUs (AMD EPYC, Intel Xeon).", "r²SCAN+rVV10 elastic constants in VASP, 6 runs (121 to 122 atoms): 534 to 770 s each on 16 vCPUs (AMD EPYC, Intel Xeon).", "HSE06 levels in VASP, 4 runs (121 to 122 atoms): 48 to 82 s each on 16 vCPUs (AMD EPYC, Intel Xeon).", "r²SCAN optical spectrum in VASP, 4 runs (121 to 122 atoms): 264 to 502 s each on 16 vCPUs (AMD EPYC)."]}